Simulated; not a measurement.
{"formula": "Sr3Cu2Ga4", "space_group": "C2/m", "property": "magnetic moments under pressure", "method": {"name": "r²SCAN, from cells of slightly less and more volume with the shape and atoms relaxed, at 0 K", "program": "dft", "known_error": "In our tests of r²SCAN on three strongly magnetic metals, the net moment's fall with pressure was within 12% of the measured one in two of them, but three times too small in YFe₂, and in 29 crystals whose d ln m/d ln V was 1 or more, another meta-GGA found no magnetic order in half, and typically differed by a factor of two in the rest."}, "caution": "The crystal's structure or ground state is in some doubt; see the notes after the results.", "structure": {"cell": {"a": 11.779, "b": 4.293, "c": 8.832, "beta": 99.16}, "sites": [["Sr", "2a", 0, 0, 0], ["Sr", "4i", 0.3307, 0, 0.3341], ["Cu", "4i", 0.3888, 0, 0.7225], ["Ga", "4i", 0.0557, 0, 0.3875], ["Ga", "4i", 0.2787, 0, 0.9413]], "relaxed_in": "r²SCAN", "starting_structure": "a calculated one from the Alexandria database"}, "values": {"log_moment_slope_with_log_volume": -3.28, "hydrostatic_bulk_modulus_GPa": 43.5}, "ground_state": {"method": "r²SCAN", "program": "dft", "energy_above_hull_meV_per_atom": 51, "magnetic_order": "antiferromagnetic"}, "notes_on_the_results": {"notes": ["With 2% less and more volume (steps of 0.02 in ln V), and the shape and atoms relaxed, in the same magnetic order, the pressure changes by +0.89 and −0.85 GPa, which is a bulk modulus of 43.5 GPa. Each 1% of volume changes a by 0.52%, b by 0.12% and c by 0.27%, and the angles too.", "The integral of the spin density's size, which is 0.12 μB per atom, changes by +5.05% when squeezed and by −8.08% when stretched, so d ln m/d ln V is −3.28.", "The remaining notes are on the crystal's structure and ground state.", "Only some starts reach its moments, and DFT often gives such a metal moments that the real one lacks, so this one's may not be real."]}, "run_times": {"this_property": ["r²SCAN relaxation in a fixed cell, 7 runs (9 atoms, 432 k-points, spin-polarised): from 1.7 min (3 steps) to 4.4 min (4 steps) on 16 vCPUs (Intel Xeon), summing to 20 min."]}}